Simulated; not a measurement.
{"formula": "PdPtCuIn", "space_group": "F-43m", "property": "optical response and colour of a metal", "method": {"name": "r²SCAN", "program": "dft", "known_error": "In our tests on 21 metals, its reflectance near 633 nm missed the measured one by 4 percentage points in the median, but by 19 to 28 in copper, TiN and AuAl₂, and in an earlier test by 38 in VN."}, "notes": ["The spectrum is that of independent particles, without local fields or spin–orbit coupling. The free electrons' damping isn't calculated, but taken as 0.1 eV. The transitions between bands are smeared by 0.1 eV, and their lifetimes, which would smooth peaks and dips, are left out.", "A reflectance is a flat surface's at normal incidence, and the colour is that of its mirror reflection in daylight. They and ε are means over polarisations. The film is free-standing and has that mean ε, and the sunlight is AM1.5G. The sphere is far smaller than the wavelength, and a value for a range is a mean over photon energy.", "r²SCAN puts the filled d bands of Cu too high, so any transitions from them begin too low, in a true metal by some tenths of an eV.", "The lowest plasmon is taken as the first energy at which ε₁ rises through zero with an ε₂ under 2, or under 5 if that zero is sharp."], "values": {"unscreened_plasma_energy_of_free_electrons_eV": 7.09, "lowest_plasmon_eV": null, "interband_onset_eV": null, "reflectance_percent": {"450 nm": 46, "550 nm": 56, "633 nm": 62, "650 nm": 63}, "permittivity_at_633_nm": {"ε1": -7.8, "ε2": 11}, "interband_ε2": {"0.5 eV": 63, "0.75 eV": 16, "1 eV": 7.1, "1.25 eV": 7.1, "1.5 eV": 12, "2 eV": 11, "3 eV": 7.8, "5 eV": 6.4}, "plasmonic_quality_−ε1/ε2_at_633_nm": 0.68, "colour_CIELAB": {"L*": 80, "a*": 1, "b*": 10, "C*": 10}, "sunlight_absorbed_by_an_opaque_piece_percent": 31, "daylight_through_a_10_nm_film_percent": 38, "absorption_of_a_small_sphere_in_water_um2_per_um3": {"400 to 700 nm": 27, "700 to 1350 nm": 5.4}, "mean_interband_ε2_from_800_to_2500_nm": 16}, "structure": {"cell": {"a": 6.268}, "sites": [["Pd", "4a", 0, 0, 0], ["Pt", "4b", 0.5, 0.5, 0.5], ["Cu", "4c", 0.25, 0.25, 0.25], ["In", "4d", 0.75, 0.75, 0.75]], "relaxed_in": "r²SCAN", "starting_structure": "a calculated one from the Alexandria database"}, "ground_state": {"method": "r²SCAN", "program": "dft", "energy_above_hull_meV_per_atom": 36, "magnetic_order": "none"}, "notes_on_the_results": {"notes": ["The mean ε₁ first rises through zero at 3.90 eV, but with an ε₂ of 5.8 that is too damped to count as a plasmon. The mean ε has no plasmon up to 24 eV.", "Up to 8 eV, the mean ε₂ of the transitions between bands has local peaks of 12 at 1.6 eV and 7.0 at 4.7 eV. It is already over 1 at 0.3 eV, the lowest energy that is looked at, so no onset is given.", "The absorption of a small sphere of it in water has no strong, clear peak between 0.5 and 5 eV, but rises to 63 μm² per μm³ by 5 eV. The sphere's plasmon needs ε₁ near −3.5 and a small ε₂.", "The remaining notes are on the crystal's structure and ground state.", "The crystal lies 36 meV per atom above another structure of this formula, one from OQMD in space group I-4m2."]}, "run_times": {"this_property": ["r²SCAN single point with independent-particle optics (4 atoms, 1,024 k-points, 66 bands, k·p interpolation between the k-points): 30 s on 4 vCPUs (Intel Xeon)."]}}